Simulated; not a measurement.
{"formula": "Ca2PdPt2", "space_group": "C2/c", "property": "electric field gradients and quadrupole couplings", "method": {"name": "r²SCAN", "program": "our DFT code", "known_error": "These runs use's own PAW data, which differ from the ground state's."}, "notes": ["The gradients are for atoms at rest. Vzz is the tensor's principal value of largest size. A coupling is the size of eQVzz/h, for the isotope's tabulated quadrupole moment Q (Stone, IAEA, INDC(NDS)-0833, 2021).", "Spin–orbit coupling is left out, which can move the gradients at and beside Pt. In our tests it moved some heavy elements' by next to nothing, and Bi's in Bi₂Se₃ by over half.", "We haven't compared a gradient at Pt with measurement, so the known error doesn't cover it."], "caution": "Some of these results are doubtful; see the notes after them.", "structure": {"cell": {"a": 9.474, "b": 5.474, "c": 8.289, "beta": 104.85}, "sites": [["Ca", "8f", 0.1512, 0.139, 0.1545], ["Pd", "4e", 0, 0.6686, 0.25], ["Pt", "8f", 0.1298, 0.3674, 0.5028]], "relaxed_in": "r²SCAN", "starting_structure": "a calculated one from the Alexandria database"}, "values": {"sites": {"Ca": {"Vzz_1e21_V_per_m2": 2.1, "asymmetry": 0.66, "isotope": "43Ca", "quadrupole_coupling_size_MHz": 2.07, "highest_NQR_line_MHz": 0.423}, "Pd": {"Vzz_1e21_V_per_m2": -6.47, "asymmetry": 0.35, "isotope": "105Pd", "quadrupole_coupling_size_MHz": 103, "highest_NQR_line_MHz": 30.3}, "Pt": {"Vzz_1e21_V_per_m2": 26.8, "asymmetry": 0.83, "Vzz_axis": "at 89° to its shortest bond (to Pt)"}}}, "ground_state": {"method": "r²SCAN", "program": "our DFT code", "energy_above_hull_meV_per_atom": 45, "magnetic_order": "none"}, "notes_on_the_results": {"notes": ["By Löwdin's projections in our DFT code, Pt's d orbitals hold 9.15 electrons, and dxy + dx²−y² − (dxz + dyz)/2 − dz² is −0.13, with z along the axis of Vzz. These counts move charge from anions to cations, so they compare only between sites with like neighbours, and to about 0.03 electron. A positive imbalance makes Vzz more positive, but uneven p orbitals, which aren't counted, often outweigh it.", "The gradient at Pd and Pt is what is left of large parts that cancel. In our repeats of gradients over 0.3 × 10²¹ V/m² that passed our other checks, our DFT code's and VASP's sizes differed by over a quarter at 3 of 36 sites of Pd.", "At Ca and Pd, a coarser mesh of k-points may change the gradient by up to a quarter, or by 0.04 × 10²¹ V/m² where it is small.", "Where the asymmetry is near 1, Vzz's sign and axis say little.", "The remaining notes are on the crystal's structure and ground state.", "Another structure of this formula, one from Alexandria in space group Immm, lies 42 meV per atom below the crystal."]}, "run_times": {"this_property": ["Our DFT code, r²SCAN single point with electric field gradients (10 atoms, 1,944 k-points): 85 s on 16 vCPUs (Intel Xeon).", "Our DFT code, r²SCAN single point with electric field gradients on a coarser k-mesh as a check (10 atoms, 918 k-points): 3.5 min on 4 vCPUs (Intel Xeon).", "Our DFT code, r²SCAN single point (10 atoms, 405 k-points): 14 s on 16 vCPUs (Intel Xeon).", "Together these used 40 vCPU-minutes."]}}